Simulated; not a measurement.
{"formula": "ZrPdSb", "space_group": "Pnma", "property": "relaxed structure and formation energy", "method": {"name": "r²SCAN", "program": "dft", "known_error": "On compounds other than oxides and halides in our tests, it missed measured formation enthalpies by 0.06 eV per atom and volumes by 1.6% on average. Its competing phases and elements may have used one too. Put on one zero, their energies agreed within 0.13 meV per atom in nine of ten, but about one magnetic run in fifty ended in another state."}, "notes": ["A learned potential took the relaxation's first steps, and DFT finished it. No distortion of lower symmetry was looked for, except any that an order of spins or orbitals brings, so the crystal may be unstable against one.", "The values with spin–orbit coupling rest on a further run, with no atom moved. All the others leave it out.", "The hull is built from a list of measured and predicted phases of these elements, in the same method. Most of those were relaxed by a learned potential and then loosely by DFT, which in a few left the potential's cell as it was.", "In our tests the cohesive energies of 22 transition metals missed by 0.4 eV per atom on average, and a compound carries its elements' errors in proportion.", "The states at the Fermi level are averaged over about 0.1 eV.", "Our list of phases has no other structure of this formula, so none was compared."], "structure": {"cell": {"a": 6.837, "b": 4.339, "c": 7.974}, "sites": [["Zr", "4c", 0.0169, 0.25, 0.1969], ["Pd", "4c", 0.1646, 0.25, 0.5744], ["Sb", "4c", 0.2666, 0.25, 0.8949]], "relaxed_in": "r²SCAN", "before_relaxation": {"source": "a measured one from the Crystallography Open Database", "space_group": "Pnma", "cell": {"a": 6.814, "b": 4.289, "c": 7.87}, "sites": [["Zr", "4c", 0.0201, 0.25, 0.1983], ["Pd", "4c", 0.1549, 0.25, 0.568], ["Sb", "4c", 0.2584, 0.25, 0.891]]}}, "values": {"formation_energy_eV_per_atom": -0.804, "energy_above_hull_meV_per_atom": 29, "cohesive_energy_eV_per_atom": 4.92, "band_gap_eV": 0.0, "states_at_fermi_level_per_eV_per_atom": 0.41, "unenhanced_sommerfeld_coefficient_mJ_per_K2_per_mol_of_atoms": 0.96, "density_g_per_cm3": 8.97, "volume_Å3_per_atom": 19.71, "magnetic_order": "none", "formation_energy_with_spin_orbit_eV_per_atom": -0.799, "band_gap_with_spin_orbit_eV": 0.0, "states_at_fermi_level_with_spin_orbit_per_eV_per_atom": 0.41, "dimensions_of_bonding": 3, "is_polar": false, "nearest_neighbours_Å": {"Pd–Sb": 2.64, "Zr–Sb": 2.95}, "neighbours": {"Zr": "5 Sb (1 at 2.95, 2 at 3.00 and 2 at 3.06 Å), 6 Pd at 3.09 to 3.24 Å and 2 Zr at 3.52 Å", "Pd": "4 Sb (2 at 2.64, 1 at 2.65 and 1 at 2.73 Å) and 6 Zr at 3.09 to 3.24 Å", "Sb": "4 Pd (2 at 2.64, 1 at 2.65 and 1 at 2.73 Å) and 5 Zr (1 at 2.95, 2 at 3.00 and 2 at 3.06 Å)"}, "shortest_distances_of_other_pairs_Å": {"Pd–Pd": 3.34}, "lowest_mixture_of_other_formulas": [{"formula": "Zr3Pd4Sb4", "space_group": "I-42m", "share_of_atoms": 0.69, "formation_energy_eV_per_atom": -0.832, "structure_is_from": "OQMD"}, {"formula": "Zr10Sb7", "space_group": "P-31m", "share_of_atoms": 0.2, "formation_energy_eV_per_atom": -0.831, "structure_is_from": "our own calculations"}, {"formula": "ZrPd3", "space_group": "P6_3/mmc", "share_of_atoms": 0.11, "formation_energy_eV_per_atom": -0.847, "structure_is_from": "the Materials Project"}], "energy_above_that_mixture_meV_per_atom": 29}, "measured": ["Measured at an unlisted temperature: a = 6.814 Å, b = 4.289 Å and c = 7.870 Å (Heerdmann et al., Zeitschrift für anorganische und allgemeine Chemie 626, 1393, 2000; COD 1526315). The relaxed volume is 2.9% larger. In the measured cell, the relaxed fractional coordinates put every atom within 0.09 Å of its measured place. One Pd atom's 2 nearest Pd in the measured crystal lie at a mean of 3.19 Å, and in the relaxed one the same atoms lie at a mean of 3.34 Å. Either the calculation or the measurement may be at fault, since published coordinates are often much less sure than the cell.", "Measured: volume 19.17 Å³/atom (diffraction)."], "notes_on_the_results": {"notes": ["The formation energy is relative to ω-Zr (lower in r²SCAN than its usual form), fcc Pd (ferromagnetic in r²SCAN, unlike the real metal; the moments lower it by about 10 meV per atom) and rhombohedral Sb.", "The relaxed crystal is itself among the listed phases, one from the Materials Project, and the Materials Project or the COD lists a sample in its space group.", "No lower state came from starting with parallel or opposed spins."]}, "run_times": {"relaxation_and_ground_state": ["r²SCAN single point, 7 runs (12 atoms): from 13 s (144 k-points, light settings) to 39 s (144 k-points, spin-polarised, light settings) on 4 vCPUs (AMD EPYC), summing to 2.9 min.", "r²SCAN single point, 4 runs: from 12 s (12 atoms, 400 k-points) to 23 s (24 atoms, 72 k-points, spin-polarised, light settings) on 16 vCPUs (AMD EPYC), summing to 70 s.", "r²SCAN relaxation (12 atoms, 168 k-points, 7 steps): 16 s on 16 vCPUs (AMD EPYC).", "r²SCAN single point with band energies (12 atoms, 200 k-points, bands at 176 k-points): 14 s on 16 vCPUs (AMD EPYC).", "r²SCAN single point with density of states (12 atoms, 108 k-points, 864-point k-mesh for the density of states): 13 s on 16 vCPUs (AMD EPYC).", "r²SCAN+SOC single point with density of states (12 atoms, 108 k-points, 864-point k-mesh for the density of states): 43 s on 16 vCPUs (AMD EPYC).", "Together these used 53 vCPU-minutes."]}}